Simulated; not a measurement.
{"formula": "Y2MgCu2", "space_group": "P4/mbm", "property": "electric field gradients and quadrupole couplings", "method": {"name": "r²SCAN", "program": "dft", "known_error": "In our tests on 74 crystals, 83 quadrupole couplings of various elements lay typically 10% from the measured ones, and within 25% four times in five, though small ones can be far off."}, "notes": ["The gradients are for atoms at rest. Vzz is the tensor's principal value of largest size. A coupling is the size of eQVzz/h, for the isotope's tabulated quadrupole moment Q (Stone, IAEA, INDC(NDS)-0833, 2021)."], "caution": "Some of these results are doubtful; see the notes after them.", "structure": {"cell": {"a": 7.645, "c": 3.692}, "sites": [["Y", "4g", 0.1705, 0.6705, 0], ["Mg", "2b", 0, 0, 0.5], ["Cu", "4h", 0.3789, 0.8789, 0.5]], "relaxed_in": "r²SCAN", "starting_structure": "a measured one from the Crystallography Open Database"}, "values": {"sites": {"Y": {"Vzz_1e21_V_per_m2": -2.72, "asymmetry": 0.56}, "Mg": {"Vzz_1e21_V_per_m2": 1.15, "asymmetry": 0.0, "isotope": "25Mg", "quadrupole_coupling_size_MHz": 5.54, "highest_NQR_line_MHz": 1.66}, "Cu": {"Vzz_1e21_V_per_m2": 4.16, "asymmetry": 0.45, "Vzz_axis": "along c", "isotope": "63Cu", "quadrupole_coupling_size_MHz": 22.1, "highest_NQR_line_MHz": 11.4}}}, "ground_state": {"method": "r²SCAN", "program": "dft", "energy_above_hull_meV_per_atom": 0, "magnetic_order": "none"}, "notes_on_the_results": {"notes": ["By Löwdin's projections, Cu's d orbitals hold 9.71 electrons, and dxy + dx²−y² − (dxz + dyz)/2 − dz² is +0.01, with z along the axis of Vzz. These counts move charge from anions to cations, so they compare only between sites with like neighbours, and to about 0.03 electron. A positive imbalance makes Vzz more positive, but uneven p orbitals, which aren't counted, often outweigh it.", "At Y and Mg, a coarser mesh of k-points may change the gradient by up to a quarter, or by 0.04 × 10²¹ V/m² where it is small."]}, "run_times": {"this_property": ["r²SCAN single point with electric field gradients, 2 runs (10 atoms): 6 s (882 k-points) and 41 s (1,792 k-points) on 16 vCPUs.", "r²SCAN single point (10 atoms, 400 k-points, spin-polarised): 21 s on 16 vCPUs (AMD EPYC).", "Together these used 18 vCPU-minutes."]}}